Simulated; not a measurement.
{"formula": "(NH4)3P3O6N3H3·H2O", "space_group": "P2_1", "property": "spin–orbit splittings at the band edges", "method": {"name": "r²SCAN with spin–orbit coupling", "program": "dft", "known_error": "In our tests on 11 semiconductors with no atom heavier than tellurium, r²SCAN's split-off energies were typically 5% under the measured ones (in Carrier and Wei, arXiv:cond-mat/0403409), while its gaps are usually too narrow, and its spin splittings have had only one test against measurement (Sakano et al., arXiv:1205.3005)."}, "notes": ["The bands, and so the gap, were made self-consistent with spin–orbit coupling, with no atom moved.", "The remaining notes are on the crystal's structure and ground state.", "In a crystal of molecules, the gap in r²SCAN+rVV10 was typically 35 to 45% narrower than by G₀W₀ in our tests."], "structure": {"cell": {"a": 6.512, "b": 12.856, "c": 6.899, "beta": 103.13}, "sites": [["P", "2a", 0.019, -0.0056, 0.2151], ["P", "2a", 0.1107, 0.8593, 0.5804], ["P", "2a", 0.2557, 0.5, 0.5041], ["O", "2a", 0.0013, 0.258, 0.4866], ["O", "2a", 0.1179, 0.4278, 0.9438], ["O", "2a", 0.1596, 0.0713, 0.1413], ["O", "2a", 0.3108, 0.849, 0.7408], ["O", "2a", 0.3427, 0.5799, 0.3869], ["O", "2a", 0.4034, 0.4196, 0.6186], ["O", "2a", 0.4777, 0.7587, 0.1079], ["N", "2a", 0.0398, 0.7248, 0.1273], ["N", "2a", 0.0523, 0.4425, 0.3451], ["N", "2a", 0.1394, 0.5602, 0.6684], ["N", "2a", 0.1731, 0.9203, 0.3876], ["N", "2a", 0.3932, 0.2199, 0.395], ["N", "2a", 0.4799, 0.027, 0.9409], ["H", "2a", 0.0312, 0.2947, 0.9246], ["H", "2a", 0.0284, 0.163, 0.9595], ["H", "2a", 0.0241, 0.7183, 0.2728], ["H", "2a", 0.0679, 0.4368, 0.2005], ["H", "2a", 0.0798, 0.6319, 0.616], ["H", "2a", 0.1989, 0.7291, 0.1306], ["H", "2a", 0.3334, 0.9249, 0.3929], ["H", "2a", 0.3114, 0.1713, 0.285], ["H", "2a", 0.2836, 0.2547, 0.4603], ["H", "2a", 0.3742, 0.4966, 0.9928], ["H", "2a", 0.3862, 0.0372, 0.0413], ["H", "2a", 0.408, 0.973, 0.836], ["H", "2a", 0.425, 0.791, -0.0222], ["H", "2a", 0.462, 0.3156, 0.8026], ["H", "2a", 0.481, 0.2746, 0.3402], ["H", "2a", 0.4998, 0.5964, 0.1248], ["H", "2a", 0.4963, 0.1719, 0.4952]], "relaxed_in": "r²SCAN+rVV10", "starting_structure": "a measured one from the Crystallography Open Database"}, "values": {"r²SCAN_gap_without_the_coupling_eV": 5.34, "r²SCAN_gap_with_the_coupling_eV": 5.35, "valence_top_at": "Γ", "conduction_bottom_at": "Γ", "valence_spin_splitting_meV": 0, "valence_spin_splitting_coefficient_α_eV_Å": "under 0.05", "conduction_spin_splitting_meV": 0, "conduction_spin_splitting_coefficient_α_eV_Å": "under 0.05"}, "ground_state": {"method": "r²SCAN+rVV10", "program": "dft", "energy_above_hull_meV_per_atom": 14, "magnetic_order": "none"}, "notes_on_the_results": {"notes": ["Without the coupling, neither edge is a threefold level that lies clear of the other bands, so no split-off energy is given.", "Spins at the valence edge: the band's two branches lie within 1 meV of each other. Near Γ they have no splitting that is linear in k, or one with a coefficient under 0.05 eV Å.", "Spins at the conduction edge: the band's two branches lie within 1 meV of each other. Near Γ they have no splitting that is linear in k, or one with a coefficient under 0.05 eV Å."]}, "run_times": {"this_property": ["r²SCAN single point, 2 runs (66 atoms): 7 s (18 k-points) and 41 s (90 k-points) on 16 vCPUs.", "r²SCAN single point with band energies, 2 runs (66 atoms, 18 k-points): 21 s (bands at 5 k-points) and 29 s (bands at 69 k-points) on 16 vCPUs.", "r²SCAN+SOC single point with band energies (66 atoms, 18 k-points, with a search for the band edges over many further k-points): 5.3 min on 16 vCPUs (Intel Xeon).", "Together these used 1.8 vCPU-hours."]}}